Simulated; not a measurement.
{"formula": "SrPtGeSi2", "space_group": "I4mm", "property": "band gap", "method": {"name": "HSE06, without phonons or spin–orbit coupling", "program": "dft", "known_error": "In our tests HSE06 closed several narrow gaps, of up to 0.3 eV, and an optical one of 0.75 eV. A zero can also be false where the real crystal has a lower symmetry."}, "values": {"band_gap_eV": 0.0, "band_gap_with_spin_orbit_eV": null}, "structure": {"cell": {"a": 4.366, "c": 10.094}, "sites": [["Sr", "2a", 0, 0, 0], ["Pt", "2a", 0, 0, 0.347], ["Ge", "2a", 0, 0, 0.5997], ["Si", "4b", 0, 0.5, 0.2442]], "relaxed_in": "r²SCAN", "starting_structure": "a calculated one from the Open Quantum Materials Database"}, "ground_state": {"method": "r²SCAN", "program": "dft", "energy_above_hull_meV_per_atom": 16, "band_gap_eV": 0.0, "band_gap_with_spin_orbit_eV": 0.0, "magnetic_order": "none"}, "notes_on_the_results": {"notes": ["HSE06 with spin–orbit coupling wasn't run, since so plain a metal would have no gap with it either."]}, "run_times": {"this_property": ["HSE06 single point with band energies (5 atoms, 147 k-points, bands at 4 k-points): 6.6 min on 16 vCPUs (AMD EPYC)."]}}